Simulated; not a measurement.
{"material": "amorphous Ge₅₀Ti₂₆Zr₂₄ oxide", "family": "optical oxide films and glasses", "design": {"base": "Ge", "second": "Ti", "second_percent": 26, "third": "Zr", "third_percent": 24, "fourth": null, "fourth_percent": 0}, "nominal_atomic_percent": {"Ge": 16.67, "O": 66.67, "Ti": 8.67, "Zr": 8.0}, "method": "One cell of this glass, which learned potentials quenched from the melt and DFT then relaxed. One cell's values scatter about the glass's. Springs kept the hot anions from pairing. So fast a quench leaves more disorder than a real glass has, and the composition may really crystallise or unmix. VASP then calculated the cells in r²SCAN+rVV10 at one k-point, without spin. A cell counts as relaxed if no force is over 0.15 eV/Å. A learned potential proposes how the ions follow a strain or a field, and directions in which it slides are pinned. That can leave one cell's modulus a fifth too high. The moduli are Voigt's averages, an upper bound. Neighbours are counted within 1.32 times the cation's usual distance to its three nearest anions, and their means are over the cations. The mean bond length averages each kind of bond's median. The formation energy is from the elements' crystals and molecules, whose runs had their own cutoff and k-meshes, with no correction. The electrons' responses are plain r²SCAN's. The spectrum is of independent electrons on a finer mesh, with the empty bands raised by HSE06's shift. Tauc's line is fitted where α is 30,000 to 200,000 per cm, and no gap is given where it ends well below the cells' lowest transitions. The index is at 633 nm, from ε∞ in a finite field, with that spectrum's dispersion.", "check_against_measurements": {"summary": "Against measurements on dense films and bulk glasses of oxides and oxynitrides, this method's mean error, and its root-mean-square error in a change, were: density 1% low and 5% (45 cases); Young's modulus 18% low and 21% (29 cases); index 1% high and 3% (34 cases); dielectric constant κ 3% low and 37% (76 cases); Tauc gap 13% low and 23% (31 cases, and 1 with no value). Over amorphous materials of all sorts, they were 1% high and 2% for 50 bond lengths, and 1% high and 13% for 53 coordination numbers. No formation energy or thermal conductivity was compared.", "properties": {"density": {"bar": "met", "least_change_taken_as_resolved": "12%"}, "Young's modulus": {"bar": "missed, with an error in a change of 21% (23% among films), against a bar of 11% and 64% for predicting no change", "least_change_taken_as_resolved": "26%"}, "refractive index": {"bar": "missed, with an error in a change of 4.1% among films, against a bar of 3.5% and 19% for predicting no change", "least_change_taken_as_resolved": "7%"}, "dielectric constant κ": {"bar": "missed, with an error in a change of 37% (45% among films), against a bar of 15% and 90% for predicting no change", "least_change_taken_as_resolved": "57%"}, "Tauc gap": {"bar": "missed, with an error in a change of 23%, against a bar of 9% and 39% for predicting no change", "least_change_taken_as_resolved": "26%"}, "mean bond length": {"bar": "missed, with an error in a change of 2.7% among films, against a bar of 2% and 22% for predicting no change", "least_change_taken_as_resolved": "4%"}, "mean coordination number": {"bar": "missed, with an error in a change of 13% (15% among films), against a bar of 10% and 69% for predicting no change", "least_change_taken_as_resolved": "17%"}}}, "atoms_in_the_cell": {"Ge": 17, "O": 68, "Ti": 9, "Zr": 8}, "density_g_per_cm3": 4.466, "youngs_modulus_gpa": 92.063, "mean_coordination": 5.029, "mean_bond_length_angstrom": 1.927, "formation_energy_ev_per_atom": -2.579, "static_dielectric_constant": 14.217, "refractive_index": 2.003, "tauc_gap_ev": 4.635, "bulk_modulus_gpa": 60.649, "shear_modulus_gpa": 36.913, "electronic_dielectric_constant": 3.869, "hse06_gap_between_levels_at_gamma_ev": 4.539, "failures": [], "structure_from_the_learned_potential": {"cubic_cell_side_angstrom": 10.934, "positions_angstrom": {"Ge": [[9.551, 8.312, 2.389], [5.28, 5.622, 3.752], [0.31, 4.953, 6.516], [1.424, 8.482, 3.713], [6.329, 0.158, 8.456], [2.243, 1.961, 8.528], [0.922, 10.878, 5.473], [3.853, 6.244, 1.297], [6.002, 7.976, 7.722], [10.146, 2.481, 4.943], [7.74, 6.994, 0.225], [8.451, 9.141, 5.143], [1.182, 7.721, 8.948], [5.917, 2.276, 10.635], [8.082, 2.316, 1.778], [5.266, 2.562, 2.687], [5.118, 8.432, 10.694]], "O": [[2.499, 5.997, 2.333], [8.516, 2.909, 5.356], [4.359, 1.721, 3.95], [5.553, 6.31, 7.053], [8.9, 9.555, 3.466], [6.755, 9.683, 5.268], [0.7, 0.305, 0.691], [7.42, 2.938, 0.269], [0.375, 9.365, 4.839], [4.855, 2.057, 1.047], [8.474, 7.433, 4.868], [7.135, 4.493, 7.608], [9.781, 1.527, 9.982], [9.8, 4.923, 10.637], [9.814, 9.207, 0.918], [5.25, 7.301, 4.772], [7.69, 7.49, 7.394], [0.163, 7.608, 2.88], [10.43, 0.951, 5.88], [3.907, 5.287, 10.727], [8.883, 0.813, 1.428], [6.878, 1.947, 2.98], [6.357, 0.665, 10.102], [8.743, 6.808, 1.705], [10.406, 1.933, 3.345], [9.238, 2.888, 7.967], [6.736, 5.071, 4.513], [9.536, 10.127, 9.275], [5.213, 7.387, 9.253], [8.8, 3.811, 2.311], [5.301, 3.21, 9.315], [3.766, 5.246, 4.693], [1.499, 6.44, 10.072], [3.528, 5.263, 8.046], [10.656, 7.747, 8.043], [4.27, 9.84, 10.117], [2.228, 3.287, 3.037], [4.62, 8.713, 6.855], [0.204, 3.191, 0.896], [1.743, 0.711, 4.136], [7.642, 1.014, 7.662], [4.807, 0.312, 7.618], [3.113, 2.292, 7.034], [1.611, 9.255, 9.712], [2.007, 3.235, 9.78], [3.916, 10.644, 5.291], [4.983, 4.238, 2.591], [5.269, 6.616, 2.255], [9.595, 5.382, 6.351], [0.716, 4.71, 8.202], [6.638, 8.377, 0.571], [6.78, 9.413, 8.552], [1.557, 5.848, 5.655], [0.519, 3.517, 5.463], [2.769, 0.585, 9.434], [5.909, 2.349, 6.247], [9.139, 9.72, 6.688], [2.481, 7.854, 7.747], [2.922, 0.796, 1.729], [2.786, 8.053, 4.716], [0.559, 1.847, 8.163], [3.66, 7.922, 0.637], [0.192, 5.019, 3.039], [8.718, 7.605, 9.866], [2.179, 9.484, 2.46], [6.814, 5.679, 10.491], [4.79, 9.793, 3.097], [1.706, 10.609, 7.003]], "Ti": [[10.127, 4.684, 1.53], [5.105, 9.134, 4.801], [2.483, 5.019, 9.443], [7.636, 2.873, 6.962], [1.888, 4.897, 3.693], [3.471, 0.053, 3.401], [9.867, 10.896, 0.194], [9.044, 8.522, 8.375], [4.422, 1.488, 6.02]], "Zr": [[2.463, 10.148, 0.481], [7.746, 5.938, 5.964], [9.732, 0.788, 7.994], [1.109, 1.877, 2.196], [3.164, 9.858, 8.122], [3.521, 6.7, 6.147], [10.563, 3.391, 9.63], [5.624, 5.166, 8.948]]}}, "structure_relaxed_by_dft": {"cubic_cell_side_angstrom": 10.9, "positions_angstrom": {"Ge": [[9.511, 8.282, 2.408], [5.28, 5.61, 3.724], [0.329, 4.933, 6.516], [1.448, 8.41, 3.688], [6.31, 0.151, 8.419], [2.22, 1.971, 8.513], [0.882, 10.829, 5.44], [3.831, 6.26, 1.295], [5.987, 7.943, 7.676], [10.106, 2.492, 4.933], [7.736, 6.934, 0.218], [8.433, 9.135, 5.113], [1.164, 7.68, 8.945], [5.95, 2.261, 10.613], [8.095, 2.312, 1.828], [5.249, 2.556, 2.684], [5.137, 8.425, 10.649]], "O": [[2.473, 6.022, 2.342], [8.488, 2.959, 5.359], [4.331, 1.713, 3.945], [5.519, 6.269, 7.032], [8.913, 9.589, 3.454], [6.734, 9.671, 5.254], [0.686, 0.297, 0.694], [7.455, 2.917, 0.292], [0.394, 9.283, 4.833], [4.863, 2.03, 1.041], [8.46, 7.426, 4.758], [7.13, 4.521, 7.57], [9.743, 1.501, 9.963], [9.726, 4.962, 10.63], [9.758, 9.141, 0.907], [5.284, 7.265, 4.768], [7.67, 7.477, 7.303], [0.167, 7.562, 2.844], [10.358, 0.943, 5.851], [3.902, 5.283, 10.702], [8.888, 0.805, 1.454], [6.862, 1.935, 3.007], [6.381, 0.648, 10.071], [8.731, 6.755, 1.714], [10.325, 1.954, 3.32], [9.174, 2.892, 7.986], [6.734, 5.018, 4.473], [9.514, 10.076, 9.235], [5.234, 7.352, 9.225], [8.761, 3.848, 2.346], [5.334, 3.175, 9.268], [3.77, 5.216, 4.674], [1.469, 6.414, 10.096], [3.503, 5.225, 8.035], [10.632, 7.694, 7.985], [4.277, 9.816, 10.035], [2.227, 3.282, 2.988], [4.595, 8.675, 6.818], [0.159, 3.218, 0.894], [1.704, 0.722, 4.112], [7.617, 1.009, 7.613], [4.786, 0.303, 7.576], [3.09, 2.297, 7.015], [1.58, 9.228, 9.688], [2.016, 3.222, 9.794], [3.868, 10.596, 5.276], [4.971, 4.234, 2.557], [5.261, 6.628, 2.241], [9.596, 5.395, 6.304], [0.698, 4.712, 8.216], [6.657, 8.346, 0.572], [6.771, 9.373, 8.508], [1.573, 5.825, 5.651], [0.542, 3.485, 5.474], [2.729, 0.574, 9.404], [5.866, 2.367, 6.235], [9.13, 9.68, 6.664], [2.487, 7.812, 7.759], [2.904, 0.8, 1.728], [2.824, 8.005, 4.691], [0.534, 1.897, 8.142], [3.654, 7.938, 0.621], [0.194, 5.004, 3.076], [8.686, 7.549, 9.802], [2.18, 9.449, 2.451], [6.804, 5.614, 10.471], [4.779, 9.762, 3.086], [1.642, 10.588, 6.994]], "Ti": [[10.064, 4.747, 1.56], [5.091, 9.094, 4.779], [2.467, 5.001, 9.446], [7.593, 2.887, 6.955], [1.897, 4.872, 3.691], [3.441, 0.042, 3.387], [9.82, 10.835, 0.19], [9.025, 8.482, 8.323], [4.392, 1.489, 6.0]], "Zr": [[2.467, 10.126, 0.461], [7.751, 5.922, 5.889], [9.7, 0.788, 7.975], [1.072, 1.874, 2.168], [3.13, 9.831, 8.075], [3.526, 6.648, 6.15], [10.48, 3.408, 9.639], [5.61, 5.145, 8.919]]}}, "run_times": ["melt and quench on the learned potential PET-MAD-S 1.6 (with VASP's single points, to correct its pressure), 6 runs (99 to 102 atoms): 8,403 to 11,179 s each on 4 vCPUs (AMD EPYC).", "r²SCAN+rVV10 relaxation in VASP, 6 runs (99 to 102 atoms): 1,103 to 3,698 s each on 16 vCPUs (AMD EPYC, Intel Xeon).", "r²SCAN response to a field in VASP, 4 runs (99 to 102 atoms): 1,884 to 4,055 s each on 16 vCPUs (AMD EPYC, Intel Xeon).", "r²SCAN+rVV10 force constants in VASP, 4 runs (99 to 102 atoms): 1,191 to 3,070 s each on 16 vCPUs (AMD EPYC).", "r²SCAN+rVV10 elastic constants in VASP, 6 runs (99 to 102 atoms): 2,090 to 5,204 s each on 16 vCPUs (AMD EPYC, Intel Xeon).", "HSE06 levels in VASP, 4 runs (99 to 102 atoms): 200 to 541 s each on 16 vCPUs (AMD EPYC, Intel Xeon).", "r²SCAN optical spectrum in VASP, 4 runs (99 to 102 atoms): 843 to 1,337 s each on 16 vCPUs (AMD EPYC, Intel Xeon)."]}